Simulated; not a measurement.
{"formula": "Cs3Cu2NpBr9", "space_group": "C2/m", "property": "magnetic ground state among collinear orders", "method": {"name": "r²SCAN+rVV10", "program": "dft", "known_error": "On compounds of Ce, Yb and the actinides in our tests, it told rightly whether a magnet has a net moment or is an antiferromagnet in 29 of 41, and gave moments to 30 of 43 that have no magnetic order."}, "notes": ["The moments are spins alone, and a site's is that within a sphere whose radius is about 0.4 of its atom's shortest bond.", "A label such as Br2 counts that element's sites, in the structure's order.", "The values with spin–orbit coupling rest on a further run, with no atom moved and the spins started along c. All the others leave it out. A small change in an actinide's spin doesn't show that the coupling matters little.", "r²SCAN binds monovalent Cu in halides too weakly against divalent Cu and the metal, by 0.3 to 0.5 eV for each Cu atom in our tests against measurement. So it makes the real CuCl, CuBr and CuI unstable, and halides with less Cu too stable.", "A partly filled 5f shell has several states in r²SCAN, and a calculation can end in one that is up to 0.1 eV per atom above the lowest, with another gap and another ranking of the magnetic orders. An order of the 5f electrons can distort a crystal far more here than it really does: in our tests it strained a cubic one by 3.5%.", "The moments on neptunium are the spins alone, without the orbital moment, which opposes the spin and is usually as large or larger. The real moments on neptunium, and their order, may be quite different, or they may vanish.", "Without a U, r²SCAN+rVV10 can turn an insulating oxide or halide with moments into a metal.", "r²SCAN+rVV10 can give a metal moments that are too large, or that the real one lacks, and can choose the wrong order."], "caution": "Some of these results are doubtful; see the notes after them.", "structure": {"cell": {"a": 13.53, "b": 7.493, "c": 9.465, "beta": 93.33}, "sites": [["Cs", "2a", 0, 0, 0], ["Cs", "4i", 0.3324, 0, 0.6817], ["Cu", "4i", 0.3407, 0, 0.1248], ["Np", "2c", 0, 0, 0.5], ["Br", "2b", 0, 0.5, 0], ["Br", "4e", 0.25, 0.25, 0], ["Br", "4i", 0.1653, 0, 0.3327], ["Br", "8j", 0.0899, 0.2644, 0.6757]], "relaxed_in": "r²SCAN+rVV10", "starting_structure": "a calculated one from the Alexandria database"}, "values": {"magnetic_order": "antiferromagnetic", "kind_of_order_is_decided_in_this_method": true, "net_moment_μB_per_formula_unit": 0.0, "site_moments_μB": {"Cu": [0.2, -0.2], "Np": [3.45, -3.45], "Br2": [0.04, -0.04]}, "with_spin_orbit": {"sizes_of_spin_moments_μB": {"Cu": 0.13, "Np": {"from": 3.11, "to": 3.27}}, "net_spin_moment_μB_per_formula_unit": 0.06}, "without_it_on_the_same_k_points": {"sizes_of_spin_moments_μB": {"Cu": 0.2, "Np": 3.45}, "net_spin_moment_μB_per_formula_unit": 0.0}, "list_of_orders": [{"order": "parallel spins", "energy_meV_per_magnetic_atom": 0}, {"order": "the ground state's order (spins opposed in 2/3 of the Np–Np pairs at 7.63 Å and all at 9.43 Å)", "energy_meV_per_magnetic_atom": 29}, {"order": "spins opposed in none of the Np–Np pairs at 7.63 Å and all at 9.43 Å", "energy_meV_per_magnetic_atom": 44}, {"order": "spins opposed in 2/3 of the Np–Np pairs at 7.63 Å and half at 9.43 Å", "energy_meV_per_magnetic_atom": 45}]}, "ground_state": {"method": "r²SCAN+rVV10", "program": "dft", "energy_above_hull_meV_per_atom": 41}, "notes_on_the_results": {"notes": ["By their coarse meshes of k-points, the list's energies can be several meV off.", "The crystal's relaxation began in space group P-3m1 with 15 atoms in the primitive cell, and didn't keep that symmetry.", "Spins are parallel out to 7.49 Å, and opposed in all of the Np–Np pairs at 7.73 Å and in all at 9.46 Å. The pairs that Br bridges at over 140° are Cu–Br–Cu at 5.00 Å (180°) and 5.03 Å (180°), 1/3 opposed; and Cu–Br–Np at 5.51 Å (171°) and 5.98 Å (176°), 2/3 opposed. With its spins parallel, the net moment is 3.00 μB per formula unit, which counts the spin outside the spheres too.", "This is the lowest state found from 11 collinear starts. The list's distances and energies, per Np, are from rougher runs with fewer k-points, on the structure relaxed from parallel spins. With the two compared states relaxed and with the full k-points, this state lies 5.4 meV per Np below parallel spins. The list leaves out further states, from +36 up.", "This order ends lower than in the list, after a relaxation that strains the crystal by up to 4.3% and shifts atoms by up to 0.12 Å.", "The ground state's Fermi level lies about 0.3 eV below a gap of about 1.0 eV, with 2 holes between them for every 30 atoms. r²SCAN puts the filled 5f levels of neptunium too high and the empty ones too low, which can close a gap.", "Spin–orbit coupling takes the ground state's density of states at the Fermi level from 0.21 to 0.30 per eV per atom."]}}